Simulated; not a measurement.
{"formula": "LiPaS3", "space_group": "C2/m", "property": "relaxed structure and formation energy", "method": {"name": "r²SCAN+rVV10", "program": "dft", "known_error": "On compounds of Pa to Cm in our tests, with or without rVV10, it missed over 50 measured formation enthalpies by 0.07 to 0.08 eV per atom and 147 volumes by 2.2% on average. Its competing phases and elements may have used any of our builds. Put on one zero, their energies agreed within 0.13 meV per atom in nine of ten, but about one magnetic run in fifty ended in another state."}, "notes": ["A learned potential took the relaxation's first steps, and DFT finished it. No distortion of lower symmetry was looked for, except any that an order of spins or orbitals brings, so the crystal may be unstable against one.", "The values with spin–orbit coupling rest on a further run, with no atom moved. All the others leave it out. With Pa to Cm we haven't tested the coupling's effect on the formation energy against measurement, and it can differ much between functionals and between programs.", "The hull is built from a list of measured and predicted phases of these elements, in the same method. Most of those were relaxed by a learned potential and then loosely by DFT, which in a few left the potential's cell as it was.", "In our tests the cohesive energies of Th to Cm missed by up to 1 eV per atom.", "A label such as S1 counts that element's sites, in the structure's order.", "The formation energy is relative to bcc Li, tetragonal Pa and orthorhombic S₈.", "Our list of phases has no other structure of this formula, so none was compared.", "Few compounds of Pa have been made, so a missing competing phase is likelier than usual.", "Protactinium has no stable isotope, so this crystal is radioactive.", "The gap in r²SCAN+rVV10 is typically 20 to 30% too narrow, by our tests.", "With spin–orbit coupling a gap in r²SCAN+rVV10 is usually too narrow, so it needn't be nearer the real one than the gap without."], "values": {"formation_energy_eV_per_atom": -1.685, "energy_above_hull_meV_per_atom": 44, "cohesive_energy_eV_per_atom": 5.23, "band_gap_eV": 2.05, "gap_is_direct": true, "least_direct_gap_eV": 2.05, "density_g_per_cm3": 4.58, "volume_Å3_per_atom": 24.22, "magnetic_order": "none", "formation_energy_with_spin_orbit_eV_per_atom": -1.7, "band_gap_with_spin_orbit_eV": 1.89, "least_direct_gap_with_spin_orbit_eV": 1.9, "dimensions_of_bonding": 3, "is_polar": false, "nearest_neighbours_Å": {"Pa–S": 2.63, "Li–S": 2.65}, "neighbours": {"Li": "6 S (2 at 2.65, 2 at 2.74 and 2 at 2.75 Å) [LiS₆ octahedron, angles 82 to 100°]", "Pa": "6 S (4 at 2.63 and 2 at 2.65 Å) [PaS₆ octahedron, angles 82 to 96°]", "S1": "2 Pa at 2.65 Å and 2 Li at 2.75 Å", "S2": "2 Pa at 2.63 Å and 2 Li at 2.65 and 2.74 Å"}, "shortest_distances_of_other_pairs_Å": {"Li–Pa": 3.77, "Li–Li": 3.78, "Pa–Pa": 3.93}, "lowest_mixture_of_other_formulas": [{"formula": "Li3PaS4", "space_group": "P2/c", "share_of_atoms": 0.533, "formation_energy_eV_per_atom": -1.688, "structure_is_from": "Alexandria"}, {"formula": "Pa2S5", "space_group": "C2/c", "share_of_atoms": 0.467, "formation_energy_eV_per_atom": -1.776, "structure_is_from": "Alexandria"}], "energy_above_that_mixture_meV_per_atom": 44}, "structure": {"cell": {"a": 6.739, "b": 12.101, "c": 6.301, "beta": 109.51}, "sites": [["Li", "4g", 0, 0.1563, 0], ["Pa", "4h", 0, 0.3376, 0.5], ["S", "4i", 0.2716, 0, 0.2572], ["S", "8j", 0.2431, 0.3119, 0.2518]], "relaxed_in": "r²SCAN+rVV10", "before_relaxation": {"source": "a calculated one from the Alexandria database", "space_group": "C2/m", "cell": {"a": 6.785, "b": 12.265, "c": 6.417, "beta": 109.61}, "sites": [["Li", "4g", 0, 0.1589, 0], ["Pa", "4h", 0, 0.338, 0.5], ["S", "4i", 0.2748, 0, 0.2627], ["S", "8j", 0.2399, 0.3082, 0.2541]]}}, "notes_on_the_results": {"notes": ["Through its 6 S, Li shares edges with 3 Li and 4 Pa, and corners with 4 Pa. Through its 6 S, Pa shares edges with 4 Li and 3 Pa, and corners with 4 Li.", "The relaxed crystal is itself among the listed phases, one from Alexandria.", "No moments survive from a start with parallel spins.", "The band gap is direct, at a point near k = (0.07, 0, 0.33). The conduction bands are as low at the zone-boundary point k = (0, 0, 0.5), to within 0.01 eV. Here k is in the reciprocal axes of the conventional cell."]}, "run_times": {"relaxation_and_ground_state": ["The learned potential PET-MAD, first guess at the structure, which DFT may not use (10 atoms): 13 s on 4 vCPUs (Intel Xeon).", "r²SCAN+rVV10 single point, 2 runs (10 atoms): 6 s (24 k-points) and 25 s (36 k-points, spin-polarised) on 4 vCPUs.", "r²SCAN+rVV10 single point (10 atoms, 180 k-points): 7 s on 16 vCPUs (Intel Xeon).", "r²SCAN+rVV10 relaxation (10 atoms, 36 k-points, 6 steps): 25 s on 4 vCPUs (Intel Xeon).", "r²SCAN+rVV10 single point with band energies (10 atoms, 36 k-points, bands at 98 k-points): 9 s on 16 vCPUs (Intel Xeon).", "r²SCAN+rVV10 single point with band energies (10 atoms, 36 k-points, bands at 37 k-points): 17 s on 4 vCPUs (Intel Xeon).", "r²SCAN+rVV10+SOC single point with band energies, 2 runs (10 atoms, 24 k-points): 6 s (with a search for the band edges over many further k-points) and 7 s (bands at 14 k-points) on 16 vCPUs.", "Together these used 13 vCPU-minutes."]}}